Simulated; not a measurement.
{"formula": "Tl2AgCaBr5", "space_group": "Cmc2_1", "property": "orbital make-up of the electronic states", "method": {"name": "r²SCAN+rVV10, with Löwdin's projections of the states", "program": "our DFT code", "known_error": "In our tests on 61 crystals, our DFT code and VASP agreed within 0.05 eV on a centre and 1 point on a share nine times in ten, but another choice of orbitals often changes a share by 10 to 60% of itself, and typically moves a centre by 0.1 eV, or by 0.3 for an early metal's d and 0.7 for a metal's p."}, "notes": ["Our DFT code projects the states on free atoms' orbitals, made orthogonal by Löwdin's method, and our own script averages over energy, so counts and shares are approximate.", "A shell's centre is the mean energy of the middle 80% of its filled states, over all its element's atoms, and its marks are the means around their 10% and 90% points. Its count includes its share of the bonds, so a formally empty shell has one too.", "Energies are from the valence-band top, and states are counted down to −12 eV, or −17 for Tl 6s, Tl 6p and Br 4p. A shell may have gaps between its marks, so its centre is a mean and needn't be a level. Weight in a distant band can pull a mark far out, and the centre too.", "The shares of the highest filled and the lowest empty state are means over any states that are degenerate with them. Those within 0.3 eV can differ, since a flatter band nearby can outweigh that state.", "The rest of the states lies in shells that aren't named, such as most elements' outer s, or in no orbital, as between the atoms. Most metals' empty p shells aren't projected on, so their neighbours' counts and shares take in part of that weight.", "The empty d shell of Ca is projected on for the shares, and not for the counts.", "The d shell of Ca is wide enough to take in part of the neighbours' states, so its weight in the filled states can be too high.", "These states are calculated without spin–orbit coupling, which would split Br 4p and Tl 6p.", "The remaining notes are on the crystal's structure and ground state.", "r²SCAN+rVV10 puts Cu's and Ag's filled d levels too high, so such a compound's gap is typically 1 to 2 eV too narrow, and can close.", "With spin–orbit coupling a gap in r²SCAN+rVV10 is usually too narrow, so it needn't be nearer the real one than the gap without."], "caution": "The crystal's structure or ground state is in some doubt; see the notes after the results.", "structure": {"cell": {"a": 4.324, "b": 18.632, "c": 13.75}, "sites": [["Tl", "4a", 0, 0.1091, 0], ["Tl", "4a", 0, 0.1299, 0.3728], ["Ag", "4a", 0, 0.4765, 0.2381], ["Ca", "4a", 0, 0.2049, 0.6732], ["Br", "4a", 0, 0.052, 0.6342], ["Br", "4a", 0, 0.287, 0.0316], ["Br", "4a", 0, 0.3089, 0.3143], ["Br", "4a", 0, 0.3597, 0.6833], ["Br", "4a", 0, 0.4932, 0.9216]], "relaxed_in": "r²SCAN+rVV10", "starting_structure": "a calculated one from the Alexandria database"}, "values": {"filled_shells": {"Tl 6s": {"electrons_per_atom": 2.0, "centre_eV": -3.68, "lower_mark_eV": -5.0, "upper_mark_eV": -0.6}, "Tl 6p": {"electrons_per_atom": 0.8, "centre_eV": null, "lower_mark_eV": null, "upper_mark_eV": -1.3}, "Ag 4d": {"electrons_per_atom": 9.9, "centre_eV": -2.13, "lower_mark_eV": -3.5, "upper_mark_eV": -0.6}, "Br 4p": {"electrons_per_atom": 5.5, "centre_eV": -2.13, "lower_mark_eV": -3.7, "upper_mark_eV": -0.7}}, "shares_within_0.3_eV_of_the_valence_band_top_percent": {"Br 4p": 58, "Ag 4d": 31, "Tl 6s": 7, "Tl 6p": 1, "Ca 3d": 1, "the rest": 2}, "shares_within_0.3_eV_of_the_conduction_band_bottom_percent": {"Tl 6p": 76, "Br 4p": 5, "Ca 3d": 3, "Tl 6s": 1, "the rest": 16}, "shares_of_the_highest_filled_state_percent": {"Br 4p": 59, "Ag 4d": 39, "Ca 3d": 1, "the rest": 1}, "shares_of_the_lowest_empty_state_percent": {"Tl 6p": 80, "Br 4p": 4, "Ca 3d": 2, "the rest": 13}}, "ground_state": {"method": "r²SCAN+rVV10", "program": "our DFT code", "energy_above_hull_meV_per_atom": 13, "magnetic_order": "none"}, "notes_on_the_results": {"notes": ["Part of Tl 6p lies far down, among the s bands, which pull its lower mark down to −14.3 eV, and can pull its centre too, which comes out at −4.48 eV, so neither is given as a value.", "The remaining notes are on the crystal's structure and ground state.", "The crystal's relaxation moved far from the starting structure."]}, "run_times": {"this_property": ["Our DFT code, r²SCAN+rVV10 single point with density of states, 2 runs (18 atoms, 108 k-points, 676-point k-mesh for the density of states): 95 s to 4.2 min each on 16 vCPUs.", "Of these, the runs added for the analysis of the shells (methods run: r²SCAN+rVV10) used 67 vCPU-minutes.", "Of these, the runs added for the analysis of the band edges (methods run: r²SCAN+rVV10) used 25 vCPU-minutes.", "A calculation may also rest on runs that weren't added for it."]}}